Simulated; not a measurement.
{"formula": "Sc4MgRh2Pd", "space_group": "R-3m", "property": "plasma frequency and Fermi velocity", "method": {"name": "r²SCAN", "program": "The DFT code and BoltzTraP2 26.3.1", "known_error": "In our tests on 28 metals, its plasma frequencies missed the measured ones by 13% in the median and were mostly too high, most of all in the magnets Fe and FeSn, at 1.7 and 2.6 times the measured."}, "notes": ["BoltzTraP2 interpolated the bands from 396 irreducible k-points. The sums over the Fermi surface are at 300 K, without spin–orbit coupling. The plasma frequency is Drude's, unscreened. All electrons are taken to have one mean free path λ, which isn't calculated. Correlations that make electrons heavier are left out."], "values": {"plasma_frequency_eV": 3.92, "rms_fermi_velocity_1e5_m_per_s": 4.17, "resistivity_times_mean_free_path_1e-16_ohm_m2": 14.0, "lowest_plasma_frequency_eV": 3.6, "highest_plasma_frequency_eV": 4.08, "resistivity_times_mean_free_path_along_best_axis_1e-16_ohm_m2": 13.3, "resistivity_times_mean_free_path_along_worst_axis_1e-16_ohm_m2": 15.7}, "structure": {"cell": {"a": 4.662, "c": 22.959}, "sites": [["Sc", "6c", 0, 0, 0.129], ["Sc", "6c", 0, 0, 0.3797], ["Mg", "3a", 0, 0, 0], ["Rh", "6c", 0, 0, 0.2521], ["Pd", "3b", 0, 0, 0.5]], "relaxed_in": "r²SCAN", "starting_structure": "a calculated one from the Alexandria database"}, "ground_state": {"method": "r²SCAN", "program": "dft", "energy_above_hull_meV_per_atom": 50, "magnetic_order": "none"}, "notes_on_the_results": {"notes": ["The plasma frequency is 4.08 eV in the ab plane and 3.60 along c, with a root mean square of 3.92. On their own k-mesh, these sums have 0.61 states per eV and atom at the Fermi level.", "The resistivity times λ is 13.3 × 10⁻¹⁶ Ω m² in the ab plane and 15.7 along c, with a harmonic mean of 14.0."]}, "run_times": {"this_property": ["r²SCAN single point with band energies, 2 runs (8 atoms, 338 k-points): 16 s (bands at 58 k-points) and 22 s (bands at 144 k-points) on 4 vCPUs (AMD EPYC).", "r²SCAN single point with band energies, 3 runs (8 atoms, 338 k-points): from 11 s (bands at 396 k-points) to 14 s (bands at 320 k-points) on 16 vCPUs (AMD EPYC), summing to 39 s.", "BoltzTraP2, band interpolation and Boltzmann transport, 3 runs (8 atoms, 4 bands): from 3 s (58 irreducible k-points) to 4 s (396 irreducible k-points) on 4 vCPUs (AMD EPYC), summing to 10 s.", "Together these used 14 vCPU-minutes."]}}